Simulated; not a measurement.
{"formula": "Mg2CuGa", "space_group": "Cmcm", "property": "orbital make-up of the electronic states", "method": {"name": "r²SCAN, with Löwdin's projections of the states", "program": "our DFT code", "known_error": "In our tests on 61 crystals, our DFT code and VASP agreed within 0.05 eV on a centre and 1 point on a share nine times in ten, but another choice of orbitals often changes a share by 10 to 60% of itself, and typically moves a centre by 0.1 eV, or by 0.3 for an early metal's d and 0.7 for a metal's p."}, "notes": ["Our DFT code projects the states on free atoms' orbitals, made orthogonal by Löwdin's method, and our own script averages over energy, so counts and shares are approximate.", "A shell's centre is the mean energy of the middle 80% of its filled states, over all its element's atoms, and its marks are the means around their 10% and 90% points. Its count includes its share of the bonds, so a formally empty shell has one too.", "Energies are from the Fermi level, and states are counted down to −12 eV, or −17 for Ga 4s and Ga 4p. A shell may have gaps between its marks, so its centre is a mean and needn't be a level. Weight in a distant band can pull a mark far out, and the centre too.", "Densities of states are of both spins, and are converged to about 5%, except beside narrow peaks and in dips. Those at the Fermi level are averaged over about 0.1 eV, so beside a steep edge they take in its tail."], "caution": "Some of these results are doubtful; see the notes after them.", "structure": {"cell": {"a": 8.006, "b": 6.662, "c": 5.163}, "sites": [["Mg", "8g", 0.1844, 0.3412, 0.25], ["Cu", "4a", 0, 0, 0], ["Ga", "4c", 0, 0.6889, 0.25]], "relaxed_in": "r²SCAN", "starting_structure": "a calculated one from the Alexandria database"}, "values": {"filled_shells": {"Cu 3d": {"electrons_per_atom": 9.8, "centre_eV": -3.27, "lower_mark_eV": -4.1, "upper_mark_eV": -2.4}, "Ga 4s": {"electrons_per_atom": 1.6, "centre_eV": -6.67, "lower_mark_eV": -8.8, "upper_mark_eV": -2.0}, "Ga 4p": {"electrons_per_atom": 3.5, "centre_eV": -2.85, "lower_mark_eV": -5.6, "upper_mark_eV": -0.6}}, "states_at_the_fermi_level_per_eV_per_atom": 0.31, "mean_states_per_eV_per_atom_in_ranges_from_the_fermi_level": {"−1.5 to 0 eV": 0.34, "−0.3 to 0 eV": 0.26, "0 to 0.3 eV": 0.31, "0 to 1.5 eV": 0.27}, "shares_at_the_fermi_level_percent": {"Ga 4p": 44, "Cu 3d": 6, "Ga 4s": 6, "the rest": 43}, "states_at_the_fermi_level_per_eV_per_atom_of_its_element": {"Cu 3d": 0.078, "Ga 4s": 0.074, "Ga 4p": 0.54}}, "ground_state": {"method": "r²SCAN", "program": "our DFT code", "energy_above_hull_meV_per_atom": 54, "magnetic_order": "none"}, "notes_on_the_results": {"notes": ["Within 1.5 eV of the Fermi level the density of states, per eV and atom and averaged over about 0.1 eV, is highest (0.43) at the lower end of that range. Within 1.5 eV of the Fermi level it is lowest (0.20) at +1.35 eV.", "The rest of the states lies in shells that aren't named, such as most elements' outer s, or in no orbital, as between the atoms. At the Fermi level it is so large that the named shells are a poor description. Most metals' empty p shells aren't projected on, so their neighbours' counts and shares take in part of that weight."]}, "run_times": {"this_property": ["Our DFT code, r²SCAN single point with density of states (8 atoms, 7×7×7 k-mesh, 13×13×13 k-mesh for the density of states): 11 s on 16 vCPUs (AMD EPYC)."]}}